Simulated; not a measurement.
{"formula": "KTaOI4", "space_group": "C2", "property": "one free layer's structure and bands, and the energy to peel it off the crystal", "method": {"name": "r²SCAN+rVV10, with HSE06 for the gap that is marked so", "program": "dft", "known_error": "In our tests its exfoliation energies lay within the wide scatter of measurements for three crystals and 35% under the one measurement for a fourth, the gaps of 11 monolayers were on average a fifth narrower than tunnelling spectra give on a substrate (which itself narrows them), and the ionisation energies of three dichalcogenides were within 0.15 eV of the usual values on a substrate, so that with the narrow gaps their affinities came out 0.4 to 0.6 eV too large, while wide-gap BN's ionisation energy was 1.5 eV too small. Those tests were all without HSE06."}, "notes": ["The layer's other figures leave out spin–orbit coupling.", "The shortest contact between the crystal's layers is I–I.", "The layer was relaxed with about 14 Å of vacuum between its images, keeping its symmetry, and wasn't tested for distortions or unstable vibrations. Its cell is converged to about 0.3% by its stress, with any steps made between relaxations in fixed cells.", "The space group and the ground state are the bulk crystal's, as are the sizes of the errors in the later notes, though their warnings about the method hold for the layer too.", "The remaining notes are on the crystal's structure and ground state.", "The gap of a halide in r²SCAN+rVV10 is typically 25 to 35% too narrow, by our tests."], "caution": "Some of these results are doubtful; see the notes after them.", "values": {"exfoliation_energy_meV_per_Å2": 15.5, "exfoliation_energy_meV_per_atom": 72, "layer_band_gap_eV": 1.1, "layer_gap_is_direct": true, "layer_valence_top_at": "Γ", "layer_conduction_bottom_at": "Γ", "layer_band_gap_hse06_eV": 1.68, "layer_band_gap_with_spin_orbit_eV": 1.06, "layer_ionisation_energy_eV": 6.01, "layer_electron_affinity_eV": 4.91, "layer_magnetic_order": "none", "layer_thickness_between_outermost_nuclei_Å": 3.97, "layer_strain_when_freed_percent": 0.0, "layer_spacing_in_the_crystal_Å": 6.99, "shortest_contact_between_layers_Å": 4.09}, "structure": {"free_layer": {"layer_group_in_its_standard_setting": "pm2m", "cell": {"a": 3.963, "b": 8.162, "gamma": 90.0}, "columns": ["element", "x", "y", "height_Å"], "atoms": [["K", 0.2286, 0.0, 0.0], ["Ta", 0.7715, 0.5, 0.0], ["O", 0.2333, 0.5, 0.0], ["I", 0.7274, 0.2633, -1.986], ["I", 0.7274, 0.7367, -1.986], ["I", 0.7274, 0.2633, 1.986], ["I", 0.7274, 0.7367, 1.986]], "relaxed_in": "r²SCAN+rVV10"}, "bulk_crystal": {"cell": {"a": 14.597, "b": 3.963, "c": 8.162, "beta": 106.59}, "sites": [["K", "2a", 0, 0, 0], ["Ta", "2b", 0, 0.457, 0.5], ["O", "2b", 0, 0.995, 0.5], ["I", "4c", 0.14, 0.5017, 0.3326], ["I", "4c", 0.1434, 0.5007, 0.8087]], "relaxed_in": "r²SCAN+rVV10", "starting_structure": "a calculated one from the Alexandria database"}}, "ground_state": {"method": "r²SCAN+rVV10", "program": "dft", "energy_above_hull_meV_per_atom": 19, "magnetic_order": "none"}, "notes_on_the_results": {"notes": ["Where the edges lie is less sure than the gap, since other valleys may come close.", "In HSE06, by the DFT code, at the same positions and without spin–orbit coupling, the layer's gap is 1.68 eV, direct or nearly so. The crystal's gap in HSE06 is 1.68 eV.", "In the DFT code's r²SCAN+rVV10, the layer's gap is 1.06 eV with spin–orbit coupling and 1.10 eV without."]}, "run_times": {"this_property": ["r²SCAN+rVV10 single point, 6 runs (7 atoms): from 12 s (18 k-points, cell with vacuum) to 25 s (72 k-points) on 4 vCPUs (Intel Xeon), summing to 2.0 min.", "r²SCAN+rVV10 relaxation in a fixed cell, 3 runs (7 atoms, 18 k-points, cell with vacuum): from 18 s (4 steps) to 32 s (6 steps) on 4 vCPUs (Intel Xeon), summing to 68 s.", "r²SCAN+rVV10 single point with band energies, 2 runs (7 atoms, bands at 42 k-points, cell with vacuum): 15 s (16 k-points) and 19 s (18 k-points) on 16 vCPUs (Intel Xeon).", "r²SCAN+rVV10 single point with band energies, 2 runs (7 atoms, bands at 8 k-points, cell with vacuum): 17 s (18 k-points) and 29 s (16 k-points) on 4 vCPUs (Intel Xeon).", "HSE06 single point with band energies (7 atoms, 30 k-points, bands at 2 k-points): 29 s on 32 vCPUs (Intel Xeon).", "HSE06 single point with band energies (7 atoms, 80 k-points, bands at 3 k-points): 39 s on 16 vCPUs (Intel Xeon).", "r²SCAN+rVV10+SOC single point with band energies (7 atoms, 12 k-points, bands at 12 k-points, cell with vacuum): 16 s on 16 vCPUs (Intel Xeon).", "Together these used 55 vCPU-minutes."]}}